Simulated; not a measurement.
{"material": "amorphous Ta₇₂W₂₈ oxide", "family": "optical oxide films and glasses", "design": {"base": "Ta", "second": "W", "second_percent": 28, "third": null, "third_percent": 0, "fourth": null, "fourth_percent": 0}, "nominal_atomic_percent": {"O": 72.53, "Ta": 19.78, "W": 7.69}, "method": "One cell of this glass, which learned potentials quenched from the melt and DFT then relaxed. One cell's values scatter about the glass's. Springs kept the hot anions from pairing. So fast a quench leaves more disorder than a real glass has, and the composition may really crystallise or unmix. VASP then calculated the cells in r²SCAN+rVV10 at one k-point, without spin. A cell counts as relaxed if no force is over 0.15 eV/Å. A learned potential proposes how the ions follow a strain or a field, and directions in which it slides are pinned. That can leave one cell's modulus a fifth too high. The moduli are Voigt's averages, an upper bound. Neighbours are counted within 1.32 times the cation's usual distance to its three nearest anions, and their means are over the cations. The mean bond length averages each kind of bond's median. The formation energy is from the elements' crystals and molecules, whose runs had their own cutoff and k-meshes, with no correction. The electrons' responses are plain r²SCAN's. The spectrum is of independent electrons on a finer mesh, with the empty bands raised by HSE06's shift. Tauc's line is fitted where α is 30,000 to 200,000 per cm, and no gap is given where it ends well below the cells' lowest transitions. The index is at 633 nm, from ε∞ in a finite field, with that spectrum's dispersion.", "check_against_measurements": {"summary": "Against measurements on dense films and bulk glasses of oxides and oxynitrides, this method's mean error, and its root-mean-square error in a change, were: density 1% low and 5% (45 cases); Young's modulus 18% low and 21% (29 cases); index 1% high and 3% (34 cases); dielectric constant κ 3% low and 37% (76 cases); Tauc gap 13% low and 23% (31 cases, and 1 with no value). Over amorphous materials of all sorts, they were 1% high and 2% for 50 bond lengths, and 1% high and 13% for 53 coordination numbers. No formation energy or thermal conductivity was compared.", "properties": {"density": {"bar": "met", "least_change_taken_as_resolved": "12%"}, "Young's modulus": {"bar": "missed, with an error in a change of 21% (23% among films), against a bar of 11% and 64% for predicting no change", "least_change_taken_as_resolved": "26%"}, "refractive index": {"bar": "missed, with an error in a change of 4.1% among films, against a bar of 3.5% and 19% for predicting no change", "least_change_taken_as_resolved": "7%"}, "dielectric constant κ": {"bar": "missed, with an error in a change of 37% (45% among films), against a bar of 15% and 90% for predicting no change", "least_change_taken_as_resolved": "57%"}, "Tauc gap": {"bar": "missed, with an error in a change of 23%, against a bar of 9% and 39% for predicting no change", "least_change_taken_as_resolved": "26%"}, "mean bond length": {"bar": "missed, with an error in a change of 2.7% among films, against a bar of 2% and 22% for predicting no change", "least_change_taken_as_resolved": "4%"}, "mean coordination number": {"bar": "missed, with an error in a change of 13% (15% among films), against a bar of 10% and 69% for predicting no change", "least_change_taken_as_resolved": "17%"}}}, "atoms_in_the_cell": {"O": 74, "Ta": 20, "W": 8}, "density_g_per_cm3": 6.375, "youngs_modulus_gpa": 73.207, "mean_coordination": 5.607, "mean_bond_length_angstrom": 1.923, "formation_energy_ev_per_atom": -2.757, "bulk_modulus_gpa": 48.2, "shear_modulus_gpa": 29.356, "failures": [], "structure_from_the_learned_potential": {"cubic_cell_side_angstrom": 12.024, "positions_angstrom": {"O": [[7.545, 8.842, 0.374], [11.256, 6.571, 9.0], [8.766, 10.724, 10.271], [5.152, 5.906, 9.379], [4.777, 7.101, 1.008], [0.234, 11.917, 3.956], [2.159, 10.596, 9.773], [9.692, 8.279, 2.626], [2.753, 9.172, 1.948], [5.766, 1.725, 10.463], [10.015, 0.849, 8.715], [7.631, 6.228, 2.305], [5.709, 11.765, 5.813], [11.753, 2.279, 1.507], [12.01, 3.263, 10.147], [10.213, 1.683, 3.691], [2.843, 3.492, 10.213], [10.606, 3.569, 7.482], [6.032, 7.394, 6.848], [5.034, 6.759, 4.486], [4.201, 8.397, 8.599], [0.204, 4.765, 2.81], [11.502, 3.519, 4.847], [0.2, 8.057, 6.796], [4.527, 2.939, 5.042], [4.252, 11.179, 7.978], [3.475, 4.858, 3.426], [4.683, 2.016, 7.905], [9.409, 4.21, 2.701], [6.945, 0.244, 8.098], [1.469, 5.237, 9.019], [3.542, 1.768, 0.732], [2.103, 6.488, 1.71], [10.563, 9.169, 9.793], [7.796, 7.013, 4.857], [9.94, 7.565, 11.495], [10.296, 5.985, 4.584], [2.243, 3.361, 6.811], [0.942, 1.329, 8.435], [2.979, 0.773, 6.027], [9.863, 10.082, 0.425], [11.657, 10.615, 7.853], [6.67, 4.545, 4.168], [11.187, 1.086, 6.163], [2.036, 2.762, 2.81], [11.982, 5.624, 6.723], [6.74, 6.376, 11.765], [8.844, 4.377, 5.688], [7.373, 9.658, 5.662], [1.176, 7.996, 9.268], [3.399, 0.905, 9.995], [5.376, 10.936, 10.193], [1.752, 11.947, 1.878], [0.072, 9.817, 2.096], [2.652, 6.787, 7.284], [4.69, 9.272, 5.548], [9.013, 10.685, 7.668], [9.701, 11.167, 3.142], [3.77, 8.994, 11.327], [0.975, 8.274, 11.813], [11.638, 11.633, 10.201], [3.188, 11.012, 4.147], [8.703, 0.27, 5.422], [0.23, 5.792, 11.29], [1.035, 9.358, 4.44], [6.342, 8.542, 3.034], [1.762, 3.922, 0.484], [10.786, 10.473, 5.489], [3.122, 6.355, 11.276], [7.805, 8.237, 9.755], [4.953, 4.08, 11.75], [2.171, 10.315, 6.653], [4.613, 5.093, 6.569], [1.268, 1.291, 11.495]], "Ta": [[6.26, 8.232, 4.956], [0.449, 9.759, 6.206], [10.955, 3.253, 2.907], [3.944, 10.934, 5.94], [5.006, 5.865, 11.299], [8.364, 5.485, 3.974], [1.624, 1.666, 1.348], [4.628, 6.674, 7.737], [3.903, 9.862, 9.68], [11.621, 7.518, 10.57], [5.364, 0.48, 9.037], [11.241, 1.864, 7.813], [1.822, 10.373, 3.024], [1.354, 0.278, 9.961], [7.519, 11.361, 6.429], [1.96, 4.701, 2.265], [6.631, 7.51, 1.412], [4.102, 2.382, 11.121], [2.658, 7.865, 0.478], [4.898, 4.913, 4.676]], "W": [[10.617, 0.076, 4.575], [10.244, 10.898, 8.992], [0.954, 6.733, 7.972], [1.209, 4.362, 10.628], [3.6, 2.364, 6.477], [10.656, 4.717, 5.847], [8.752, 8.982, 10.955], [10.315, 9.787, 2.096]]}}, "structure_relaxed_by_dft": {"cubic_cell_side_angstrom": 11.779, "positions_angstrom": {"O": [[7.322, 8.77, 0.469], [10.995, 6.371, 8.638], [8.704, 10.692, 10.128], [4.778, 5.769, 9.015], [4.562, 6.861, 1.083], [0.506, 11.246, 4.378], [2.508, 10.12, 10.007], [9.25, 8.138, 2.687], [2.784, 9.271, 1.565], [5.8, 1.771, 10.423], [10.347, 0.943, 8.675], [7.4, 5.972, 2.184], [5.664, 11.597, 5.662], [11.373, 2.351, 1.067], [0.275, 3.225, 9.488], [10.603, 1.454, 3.438], [2.939, 3.4, 9.98], [10.383, 3.48, 7.299], [6.1, 7.175, 6.907], [4.654, 6.465, 5.102], [4.033, 8.19, 8.123], [11.677, 4.97, 2.432], [11.306, 3.477, 4.626], [11.741, 8.002, 6.357], [3.897, 2.814, 4.888], [4.294, 10.942, 7.916], [3.327, 4.818, 3.17], [4.498, 2.048, 7.893], [9.092, 3.841, 2.66], [6.854, 0.441, 7.897], [1.668, 5.373, 8.711], [3.458, 1.86, 0.984], [1.912, 6.667, 1.776], [10.235, 8.96, 9.514], [7.517, 6.672, 4.778], [9.582, 7.366, 11.143], [9.904, 5.823, 4.444], [1.576, 2.981, 6.996], [1.246, 0.829, 8.32], [2.994, 0.846, 6.127], [9.719, 9.838, 0.461], [11.479, 10.342, 7.659], [6.283, 4.31, 4.049], [11.159, 1.119, 6.135], [1.384, 2.923, 2.83], [11.774, 5.464, 6.416], [6.525, 6.423, 11.394], [8.57, 4.026, 5.462], [7.299, 9.493, 5.607], [0.985, 8.009, 8.876], [3.534, 0.804, 10.043], [5.557, 10.656, 10.049], [1.426, 0.033, 1.983], [0.108, 9.39, 2.233], [2.459, 6.778, 6.758], [4.614, 9.078, 5.572], [8.872, 10.69, 7.551], [9.606, 11.003, 3.122], [4.119, 8.147, 10.813], [0.932, 8.087, 11.411], [11.612, 11.097, 10.199], [3.269, 10.889, 4.006], [8.626, 0.513, 5.262], [0.13, 5.594, 10.964], [1.441, 8.887, 4.361], [6.016, 8.154, 3.141], [1.77, 3.899, 0.444], [10.365, 10.206, 5.405], [2.794, 5.988, 11.087], [7.394, 8.379, 9.558], [4.904, 4.134, 11.54], [2.153, 10.209, 6.575], [4.106, 4.524, 6.589], [1.322, 1.324, 11.222]], "Ta": [[6.199, 8.02, 5.077], [0.499, 9.769, 5.813], [10.838, 3.214, 2.632], [3.895, 10.779, 5.83], [4.809, 5.906, 10.921], [8.078, 5.151, 3.833], [1.491, 1.736, 1.302], [4.415, 6.491, 7.269], [4.16, 9.492, 9.429], [11.281, 7.357, 10.221], [5.363, 0.512, 9.026], [11.575, 2.134, 7.85], [1.836, 10.152, 2.98], [1.552, 0.012, 9.927], [7.457, 11.265, 6.304], [1.729, 4.818, 2.087], [6.415, 7.349, 1.413], [4.127, 2.406, 11.1], [2.603, 7.747, 0.389], [4.543, 4.631, 4.584]], "W": [[10.455, 0.172, 4.727], [10.197, 10.808, 8.845], [0.787, 6.84, 7.49], [1.395, 4.479, 10.208], [3.292, 2.514, 6.619], [10.363, 4.531, 5.673], [8.503, 8.922, 10.75], [10.092, 9.552, 2.164]]}}, "run_times": ["melt and quench on the learned potential PET-MAD-S 1.6 (with VASP's single points, to correct its pressure), 6 runs (98 to 102 atoms): 3,815 to 9,985 s each on 4 vCPUs (Intel Xeon).", "r²SCAN+rVV10 relaxation in VASP, 6 runs (98 to 102 atoms): 519 to 2,400 s each on 16 vCPUs (AMD EPYC, Intel Xeon).", "r²SCAN response to a field in VASP, 4 runs (98 to 102 atoms): 2,667 to 5,368 s each on 16 vCPUs (AMD EPYC).", "r²SCAN+rVV10 force constants in VASP, 4 runs (98 to 102 atoms): 588 to 1,049 s each on 16 vCPUs (AMD EPYC, Intel Xeon).", "r²SCAN+rVV10 elastic constants in VASP, 4 runs (102 atoms): 1,144 to 2,195 s each on 16 vCPUs (AMD EPYC).", "HSE06 levels in VASP, 4 runs (98 to 102 atoms): 223 to 434 s each on 16 vCPUs (AMD EPYC).", "r²SCAN optical spectrum in VASP, 4 runs (98 to 102 atoms): 637 to 1,259 s each on 16 vCPUs (AMD EPYC, Intel Xeon).", "r²SCAN response to a field in VASP (again, by damped steps, as the Born charges had missed their sum rule), 3 runs (98 to 102 atoms): 3,256 to 6,485 s each on 16 vCPUs (AMD EPYC).", "r²SCAN+rVV10 elastic constants in VASP, with no result, 2 runs: 1,389 to 1,512 s each on 16 vCPUs (AMD EPYC)."]}